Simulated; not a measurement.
{"formula": "MgIn2SnAs4", "space_group": "I-42m", "property": "surface energy and band edges", "of": {"face": "(0 0 1)", "terminations": ["MgSn, with 2 As at 1.48 Å beneath it as cut", "2 As, with 2 In at 1.53 Å beneath it as cut"]}, "method": {"name": "r²SCAN+rVV10 on a slab", "program": "dft"}, "notes": ["The cut breaks 5.4 Mg–As (2.60 Å) and 5.4 Sn–As (2.61 Å) bonds per nm², for the two new faces together.", "The slab's two sides differ, so its energy and stress are their means, and any pair of numbers is in the order of the terminations.", "The slab is bare and stoichiometric. A learned potential (PET-OMat) chose its cut.", "The values leave out spin–orbit coupling."], "caution": "Some of these results are doubtful; see the notes after them.", "structure": {"cell": {"a": 6.075, "c": 12.02}, "sites": [["Mg", "2a", 0, 0, 0], ["In", "4d", 0, 0.5, 0.25], ["Sn", "2b", 0, 0, 0.5], ["As", "8i", 0.2493, 0.2493, 0.1229]], "relaxed_in": "r²SCAN+rVV10", "starting_structure": "a calculated one, made by putting other elements into a structure from the Materials Project or the Crystallography Open Database and relaxing it with the learned potential PET-OMat", "slab": {"atoms": 64, "thickness_A": 24.0, "surface_cell": {"a": 8.59, "b": 8.59, "gamma": 90.0}}}, "values": {"mean_surface_energy_J_per_m2": null, "ionisation_energy_eV": null, "electron_affinity_eV": null}, "ground_state": {"method": "r²SCAN+rVV10", "program": "dft", "energy_above_hull_meV_per_atom": 0, "magnetic_order": "none"}, "notes_on_the_results": {"notes": ["As cut, the slab has an electric field inside, from a polar cut or from charge that passes between its sides, and it wasn't relaxed. Another termination of this face needn't have one. Such a field tilts a slab's levels, and makes its energy depend on its thickness. So its figures are unreliable, and none is given as a value.", "The remaining notes are on the crystal's structure and ground state.", "At its size, the gap in r²SCAN+rVV10 is typically 20 to 40% too narrow, by our tests, and can be under half the real one."], "on_the_method": {"known_error": "None applies, since it gives no value."}}, "run_times": {"this_property": ["The learned potential PET-OMat, first guess at the structure, which DFT may not use (8 atoms): 8 s on 4 vCPUs (AMD EPYC).", "The learned potential PET-OMat, screening and relaxations of candidate slabs, 3 runs (at most 128 atoms): from 72 s (1 face) to 5.3 min (13 faces) on 16 vCPUs, summing to 7.8 min.", "r²SCAN+rVV10 single point, 28 runs: from 14 s (16 atoms, 96 k-points) to 4.5 min (64 atoms, 45 k-points, cell with vacuum) on 16 vCPUs (AMD EPYC), summing to 42 min.", "r²SCAN+rVV10 single point, 6 runs: from 17 s (8 atoms, 128 k-points) to 97 s (24 atoms, 16 k-points, cell with vacuum) on 4 vCPUs, summing to 4.0 min.", "r²SCAN+rVV10 relaxation in a fixed cell (24 atoms, 9 k-points, cell with vacuum, 5 steps): 55 s on 4 vCPUs (AMD EPYC).", "r²SCAN+rVV10 relaxation in a fixed cell, 10 runs (cell with vacuum): from 28 s (32 atoms, 16 k-points, 2 steps) to 4.3 min (64 atoms, 18 k-points, 6 steps) on 16 vCPUs (AMD EPYC), summing to 17 min.", "r²SCAN+rVV10 single point with band energies, 4 runs (cell with vacuum): from 41 s (32 atoms, 25 k-points, bands at 16 k-points) to 2.2 min (64 atoms, 15 k-points, bands at 14 k-points) on 16 vCPUs (AMD EPYC), summing to 5.9 min.", "r²SCAN+rVV10 single point with band energies (8 atoms, 75 k-points, bands at 1 k-point): 9 s on 4 vCPUs (AMD EPYC).", "HSE06 single point (8 atoms, 75 k-points): 28 s on 16 vCPUs (AMD EPYC).", "HSE06 single point, 2 runs (24 atoms, 9 k-points, cell with vacuum): 7.1 to 10 min each on 16 vCPUs (AMD EPYC).", "HSE06 single point, 3 runs (48 atoms, cell with vacuum): from 30 min (6 k-points) to 63 min (8 k-points) on 32 vCPUs (AMD EPYC), summing to 2.3 h.", "Together these used 96 vCPU-hours.", "These runs were for 7 cuts of its faces together."]}}